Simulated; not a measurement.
{"formula": "BaGaF6", "space_group": "R-3m", "property": "magnetocrystalline anisotropy and orbital moments", "method": {"name": "r²SCAN with spin–orbit coupling, by second variation with a local stand-in for r²SCAN's exchange–correlation kernel in the spins' response", "program": "dft", "known_error": "On 20 ferromagnetic metals in our tests, given their measured structures and orders, it had the measured easy direction for 15 and the anisotropy constant within a factor of two for 10, but another order can reverse its sign."}, "notes": ["These values belong to the calculated collinear order, which may well not be the real one, and another order would have others.", "The finest k-mesh has 2,600 points, with 72 empty bands and a smearing of 0.1 eV.", "The remaining notes are on the crystal's structure and ground state.", "r²SCAN can give a metal moments that are too large, or that the real one lacks, and can choose the wrong order."], "caution": "The crystal's structure or ground state is in some doubt; see the notes after the results.", "values": {"anisotropy_constant_MJ_per_m3": null}, "structure": {"cell": {"a": 7.328, "c": 7.281}, "sites": [["Ba", "3a", 0, 0, 0], ["Ga", "3b", 0, 0, 0.5], ["F", "18h", 0.1175, 0.8825, 0.6585]], "relaxed_in": "r²SCAN", "starting_structure": "a calculated one from the Alexandria database"}, "ground_state": {"method": "r²SCAN", "program": "dft", "energy_above_hull_meV_per_atom": 96, "magnetic_order": "ferromagnetic", "kind_of_order_is_decided_in_this_method": false}, "notes_on_the_results": {"notes": ["None of the figures below is given as a value, since it is an oxide or a halide that comes out as a metal, which is often false and then spoils the anisotropy.", "Spin–orbit coupling is added to the collinear state by second variation. In r²SCAN the spin moments within atomic spheres are F 0.16 μB. The net spin moment gives μ₀M = 0.10 T.", "The easy axis comes out as c. Spins at right angles to it, along a, cost 0.0299 meV per magnetic atom more, so K = 0.254 MJ/m³, to within about 0.142 from the k-points and their smearing.", "Orbital moments within atomic spheres, in second variation, with the spins along c and then along a, and positive where parallel to the atom's spin: F 0.005 and 0.003 μB.", "The remaining notes are on the crystal's structure and ground state.", "The magnetic order is undecided, since the lowest states are too close to rank with confidence.", "The crystal's carriers and moments are those of holes in its anions' p bands. A functional without exact exchange spreads such holes too far, and so can a hybrid on the same symmetric structure. A real crystal would probably trap them, on single anions or in bonds between two, and not be a magnetic metal."]}, "run_times": {"this_property": ["r²SCAN single point with force-theorem magnetic anisotropy (8 atoms, 325 k-points, spin-polarised): 46 s on 4 vCPUs (AMD EPYC).", "r²SCAN single point with force-theorem magnetic anisotropy (8 atoms, 325 k-points, 2,600-point k-mesh for the non-self-consistent bands, spin-polarised): 46 s on 16 vCPUs (AMD EPYC).", "pymatgen, Ewald sums of magnetic dipoles: 1 s on 4 vCPUs (AMD EPYC).", "Together these used 15 vCPU-minutes."]}}